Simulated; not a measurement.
{"formula": "Ir2Pt", "space_group": "I4/mmm", "property": "Mössbauer parameters", "of": {"nucleus": "193Ir"}, "method": {"name": "r²SCAN", "program": "dft", "known_error": "These runs use's own PAW data, which differ from the ground state's."}, "notes": ["Spin–orbit coupling is left out, which can move the gradients at and beside Ir and Pt. In our tests it moved some heavy elements' by next to nothing, and Bi's in Bi₂Se₃ by over half."], "structure": {"cell": {"a": 2.737, "c": 11.692}, "sites": [["Ir", "4e", 0, 0, 0.3276], ["Pt", "2a", 0, 0, 0]], "relaxed_in": "r²SCAN", "starting_structure": "a calculated one from the Alexandria database"}, "values": {"sites": {"Ir": {"isomer_shift_mm_per_s": -0.13, "quadrupole_splitting_mm_per_s": -0.22, "Vzz_1e21_V_per_m2": -1.4, "asymmetry": 0, "Vzz_axis": "along c"}}}, "ground_state": {"method": "r²SCAN", "program": "dft", "energy_above_hull_meV_per_atom": 51, "magnetic_order": "none"}, "notes_on_the_results": {"notes": ["The parameters are for atoms at rest. Velocities are for the γ ray of 73 keV. The splitting has the sign of eQVzz, for the ground level's tabulated quadrupole moment Q of +751 mb (Stone, IAEA, INDC(NDS)-0833, 2021).", "By Löwdin's projections in the DFT code, Ir's d orbitals hold 7.86 electrons, and dxy + dx²−y² − (dxz + dyz)/2 − dz² is −0.03, with z along the axis of Vzz. These counts move charge from anions to cations, so they compare only between sites with like neighbours, and to about 0.03 electron. A positive imbalance makes Vzz more positive, but uneven p orbitals, which aren't counted, often outweigh it.", "The isomer shift is against Ir metal, from the density at the nucleus by a straight line that is fitted to the measured shifts of 7 sites. So few sites make the known error itself unsure, and five of them are complex ions, which we calculated in salts of our own choice."]}, "run_times": {"this_property": ["r²SCAN single point with electric field gradients (3 atoms, 24,696 k-points): 63 s on 4 vCPUs (Intel Xeon).", "r²SCAN single point with electric field gradients on a coarser k-mesh as a check (3 atoms, 9,000 k-points): 22 s on 4 vCPUs (Intel Xeon).", "r²SCAN single point (3 atoms, 4,608 k-points): 15 s on 4 vCPUs (Intel Xeon).", "Together these used 6.7 vCPU-minutes."]}}